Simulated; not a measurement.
{"formula": "Tl4HgCl6", "space_group": "P4/mnc", "property": "Bader charges", "method": {"name": "r²SCAN+rVV10, with Bader's analysis of the density", "program": "our DFT code", "known_error": "In our tests on over 100 crystals, our DFT code's and VASP's mean charges of an element differed by 0.01 e in the median, and by about 0.3 e at most, in perchlorates, where our DFT code's match a calculation with all the electrons."}, "notes": ["Sites are numbered by element in the order of the structure's list, and are given only where an element's atoms differ by 0.05 e or more.", "A Bader charge is not an oxidation state: in a salt it's usually smaller, and in an alloy it also counts how the atoms share the space.", "Our own script averages the atoms' charges, and gives any maximum of the density on a bond between two like atoms of a non-metal or metalloid to those atoms.", "The values leave out spin–orbit coupling.", "The remaining notes are on the crystal's structure and ground state.", "Without spin–orbit coupling, the gap in r²SCAN+rVV10 of a halide of Tl or Pb is typically about 10% too narrow."], "values": {"mean_charges_e": {"Tl": 0.74, "Hg": 0.87, "Cl": -0.64}, "charges_of_unlike_sites_e": {"Cl1": -0.52, "Cl2": -0.69}, "mean_basin_volumes_Å3": {"Tl": 28.5, "Hg": 19.9, "Cl": 28.6}}, "structure": {"cell": {"a": 8.501, "c": 8.461}, "sites": [["Tl", "8g", 0.1471, 0.6471, 0.25], ["Hg", "2a", 0, 0, 0], ["Cl", "4e", 0, 0, 0.286], ["Cl", "8h", 0.1423, 0.3146, 0]], "relaxed_in": "r²SCAN+rVV10", "starting_structure": "a calculated one from the Alexandria database"}, "ground_state": {"method": "r²SCAN+rVV10", "program": "our DFT code", "energy_above_hull_meV_per_atom": 0, "magnetic_order": "none"}, "run_times": {"this_property": ["Our DFT code, r²SCAN+rVV10 single point with Bader charges (22 atoms, 72 k-points): 21 s on 16 vCPUs (Intel Xeon)."]}}